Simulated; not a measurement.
{"formula": "HfSe4Br2Cl4", "space_group": "P-1", "property": "effective masses", "method": {"name": "r²SCAN+rVV10 without spin–orbit coupling or phonons, as the bare bands' conductivity masses, averaged over each edge's carriers at 300 K", "program": "The DFT code and BoltzTraP2 26.3.1"}, "notes": ["A carrier's mass is the harmonic mean over directions.", "The distance to the next band is the least at one k-point, among the states within 0.1 eV of the edge.", "A density-of-states mass gives the effective density of states at 300 K, and can lie under the conductivity mass where a band isn't parabolic.", "Coordinates of k are in the reciprocal axes of the conventional cell."], "caution": "The crystal's structure or ground state is in some doubt; see the notes after the results.", "structure": {"cell": {"a": 7.198, "b": 7.32, "c": 7.83, "alpha": 62.99, "beta": 84.83, "gamma": 61.99}, "sites": [["Hf", "1a", 0, 0, 0], ["Se", "2i", 0.3369, 0.1186, 0.3025], ["Se", "2i", 0.3889, 0.253, 0.4988], ["Br", "2i", 0.0398, 0.3811, 0.8065], ["Cl", "2i", 0.1149, 0.8942, 0.7444], ["Cl", "2i", 0.3766, 0.7857, 0.1497]], "relaxed_in": "r²SCAN+rVV10", "starting_structure": "a calculated one from the Open Quantum Materials Database"}, "values": {"electron_mass_mₑ": 6.1, "electron_masses_by_direction_mₑ": {"at 4° from the normal to the ac plane": 4.1, "at 7° from c": 6.5, "at 12° from a": 11}, "electron_density_of_states_mass_mₑ": 4.6, "effective_density_of_conduction_states_at_300_K_per_cm3": 2.5e+20, "conduction_bottom_at": "zone-boundary point k = (0.5, 0.5, 0.5)", "distance_to_the_next_conduction_band_eV": 1.06, "hole_mass_mₑ": 3.5, "hole_masses_by_direction_mₑ": {"at 18° from [1−1−1]": 1.8, "at 15° from the normal to the ab plane": 4.3, "at 15° from a": 19}, "hole_density_of_states_mass_mₑ": 6.6, "effective_density_of_valence_states_at_300_K_per_cm3": 4.3e+20, "valence_top_at": "near k = (−0.14, 0.06, 0.33)", "distance_to_the_next_valence_band_eV": 0.03}, "ground_state": {"method": "r²SCAN+rVV10", "program": "dft", "energy_above_hull_meV_per_atom": 9, "magnetic_order": "none"}, "notes_on_the_results": {"notes": ["The remaining notes are on the crystal's structure and ground state.", "In our tests on crystals of molecules, so narrow a gap in r²SCAN+rVV10 was typically 25 to 40% narrower than HSE06's."], "on_the_method": {"known_error": "We have no test on crystals of molecules or on bands as narrow as its electrons' and holes', whose masses depend strongly on the functional, and whose real carriers often hop as small polarons."}}, "run_times": {"this_property": ["r²SCAN+rVV10 single point with band energies, 5 runs (11 atoms, 36 k-points): from 13 s (bands at 320 k-points) to 41 s (bands at 273 k-points) on 16 vCPUs, summing to 1.9 min.", "r²SCAN+rVV10 single point with band energies (11 atoms, 36 k-points, bands at 1 k-point): 17 s on 4 vCPUs (Intel Xeon).", "BoltzTraP2, band interpolation and Boltzmann transport (11 atoms, 6 bands, 621 irreducible k-points): 8 s on 4 vCPUs (AMD EPYC).", "Together these used 32 vCPU-minutes."]}}